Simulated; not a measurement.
{"material": "PtSeTe on WTeSe", "family": "stacked monolayers of transition-metal dichalcogenides", "design": {"first": "WTeSe", "second": "PtSeTe"}, "what": "The band offsets of one monolayer on another. The barrier for an electron is the second sheet's conduction edge less the first's, and for a hole the first's valence edge less the second's. Where a sheet's two faces are of different elements, the one named last faces the other sheet. A polar sheet's free structure may be given either way up. No sheet's stability was tested. Structures are Cartesian, in Å.", "method": "Each free sheet is relaxed in r²SCAN+rVV10 within its structure type, after a rough relaxation in PBEsol. Its band edges against the vacuum are HSE06's, with r²SCAN's shift by spin–orbit coupling. A slightly strained common cell, relaxed in r²SCAN+rVV10, adds the dipole that joining makes. It stands for a twisted or incommensurate stack, on which the spacing and binding depend. The sheets' mixing of states and screening of each other are left out, as are excitons, and an alloy is one ordered cell. All is in VASP, without spin polarisation.", "check_against_measurements": {"summary": "Five measured barriers for electrons, all between dichalcogenides of Mo, W or Pt, were missed by 0.07 eV on average, and the difference between two that share a sheet by 0.13 eV, against 0.29 for predicting no change. Three are differences of excitons' energies that neglect their binding, so are probably too small (Baranowski 2017, Catanzaro 2023, Zhao 2024), one is converted from a valence offset (Li 2021, with Goryca 2019's gaps), and the only one from tunnelling spectra was missed by 0.26 eV (Zhang 2025). No polar sheet, no sheet of Zr, Hf or Pd, and no gap or binding energy was checked.", "properties": {"barrier for electrons": {"bar": "missed, with only five measured junctions and four independent changes, where it asks for six of each (their error in a change was 0.13 eV, against 0.29 for predicting none)", "least_change_taken_as_resolved": "0.3 eV"}}, "failed": {"barrier for holes": "an error in a change of 1.12 eV, against a bar of 0.35 and 1.07 for predicting no change, mostly through three doubtful measurements among nine"}}, "caution": "Some of these results are doubtful; see the notes after them.", "first": {"name": "WTeSe", "formula": "WTeSe", "structure_type": "trigonal prisms, like MoS₂", "edges_against_the_facing_vacuum_eV": {"r2SCAN": {"valence": -5.487, "conduction": -4.011}, "HSE06": {"valence": -5.675, "conduction": -3.876}, "HSE06_with_spin_orbit_shift": {"valence": -5.42, "conduction": -3.926}}, "edges_in_this_cell's_zone": ["K", "K"], "gap_eV": 1.493, "least_direct_gap_eV": 1.493, "vacuum_rise_from_far_to_facing_side_eV": 0.772, "before_relaxing": {"symbols": ["Se", "W", "Te"], "cell": [[3.3667, 0.0, 0.0], [-1.68335, 2.915648, 0.0], [0.0, 0.0, 17.626594]], "positions": [[-0.0, 1.943765, 7.0], [0.0, 0.0, 8.681272], [-0.0, 1.943765, 10.626594]]}, "relaxed": {"symbols": ["Se", "W", "Te"], "cell": [[3.420132, 0.0, 0.0], [-1.710066, 2.961921, 0.0], [0.0, 0.0, 17.471381]], "positions": [[-0.0, 1.974614, 7.0], [-0.0, 0.0, 8.614194], [-0.0, 1.974614, 10.471381]]}}, "second": {"name": "PtSeTe", "formula": "PtTeSe", "structure_type": "octahedra, like CdI₂", "edges_against_the_facing_vacuum_eV": {"r2SCAN": {"valence": -4.976, "conduction": -3.849}, "HSE06": {"valence": -5.115, "conduction": -3.682}, "HSE06_with_spin_orbit_shift": {"valence": -4.844, "conduction": -3.713}}, "edges_in_this_cell's_zone": ["Γ", "0.82 Å⁻¹ from Γ"], "gap_eV": 1.131, "least_direct_gap_eV": 1.656, "vacuum_rise_from_far_to_facing_side_eV": -0.883, "before_relaxing": {"symbols": ["Se", "Pt", "Te"], "cell": [[3.6608, 0.0, 0.0], [-1.8304, 3.170346, 0.0], [0.0, 0.0, 17.188142]], "positions": [[-0.0, 2.113564, 7.0], [0.0, 0.0, 8.444454], [1.8304, 1.056782, 10.188142]]}, "relaxed": {"symbols": ["Se", "Pt", "Te"], "cell": [[3.832608, 0.0, 0.0], [-1.916304, 3.319136, 0.0], [0.0, 0.0, 16.727501]], "positions": [[-0.0, 2.212757, 7.0], [-0.0, 0.0, 8.309944], [1.916304, 1.106379, 9.727501]]}}, "alignment": "type II, with electrons in WTeSe and holes in PtSeTe, 0.97 eV apart", "barriers_from_first_into_second_eV": {"electron": 0.16, "hole": -0.522}, "stack": {"principal_strains": [[-0.0147, -0.0147], [0.0153, 0.0153]], "spacing_A": 3.708, "rigid_binding_meV_per_A2": 15.92, "rise_of_second_sheet_by_the_dipole_eV": -0.053, "before_relaxing": {"symbols": ["Se", "W", "Te", "Se", "W", "Te", "Se", "W", "Te", "Se", "W", "Te", "Se", "Pt", "Te", "Se", "Pt", "Te", "Se", "Pt", "Te"], "cell": [[6.740025, 0.0, 0.0], [-3.370012, 5.837032, 0.0], [0.0, 0.0, 23.627882]], "positions": [[-0.0, 1.945677, 10.471381], [0.0, 0.0, 8.857187], [-0.0, 1.945677, 7.0], [-1.685006, 4.864194, 10.471381], [-1.685006, 2.918516, 8.857187], [-1.685006, 4.864194, 7.0], [3.370012, 1.945677, 10.471381], [3.370012, 0.0, 8.857187], [3.370012, 1.945677, 7.0], [1.685006, 4.864194, 10.471381], [1.685006, 2.918516, 8.857187], [1.685006, 4.864194, 7.0], [1.433337, 2.115678, 16.627882], [0.31, 4.061355, 15.317938], [-0.813337, 2.115677, 13.900381], [4.80335, 0.17, 16.627882], [3.680012, 2.115677, 15.317938], [2.556675, 0.17, 13.900381], [-1.936675, 4.061355, 16.627882], [0.31, 0.17, 15.317938], [2.556675, 4.061355, 13.900381]]}, "relaxed": {"symbols": ["Se", "W", "Te", "Se", "W", "Te", "Se", "W", "Te", "Se", "W", "Te", "Se", "Pt", "Te", "Se", "Pt", "Te", "Se", "Pt", "Te"], "cell": [[6.740025, 0.0, 0.0], [-3.370012, 5.837032, 0.0], [0.0, 0.0, 23.891591]], "positions": [[0.005032, 1.944766, 10.509604], [-0.000249, -0.001423, 8.879904], [0.000366, 1.94557, 7.0], [-1.687066, 4.860783, 10.517012], [-1.684908, 2.9176, 8.880681], [-1.685257, 4.863679, 7.000542], [3.371249, 1.946447, 10.521259], [3.367023, 0.00123, 8.88111], [3.370099, 1.945679, 7.000759], [1.680358, 4.867635, 10.514186], [1.687421, 2.919875, 8.880157], [1.684288, 4.864585, 7.000285], [1.431363, 2.11527, 16.891591], [0.310159, 4.06198, 15.606716], [-0.821212, 2.117444, 14.227365], [4.805241, 0.168101, 16.891377], [3.679858, 2.115778, 15.613643], [2.560639, 0.174138, 14.220844], [-1.935415, 4.062714, 16.891012], [0.310477, 0.170141, 15.604886], [2.560608, 4.055623, 14.223222]]}}, "notes_on_the_results": {"warnings": ["One barrier is too near zero for this method to settle the type of alignment."]}, "run_times": ["r²SCAN+rVV10 relaxation of a free sheet in VASP, on 9×9 k-points (3 atoms): 325 s on 16 vCPUs (Intel Xeon).", "r²SCAN and HSE06 bands of a free sheet in VASP, on 18×18 k-points (3 atoms): 241 s on 16 vCPUs (Intel Xeon).", "r²SCAN bands of a free sheet with spin–orbit coupling in VASP, on 36×36 k-points (3 atoms): 333 s on 16 vCPUs (AMD EPYC).", "r²SCAN+rVV10 relaxation of a free sheet in VASP, on 8×8 k-points (3 atoms): 278 s on 16 vCPUs (AMD EPYC).", "r²SCAN and HSE06 bands of a free sheet in VASP, on 12×12 k-points (3 atoms): 87 s on 16 vCPUs (Intel Xeon).", "r²SCAN bands of a free sheet with spin–orbit coupling in VASP, on 24×24 k-points (3 atoms): 518 s on 16 vCPUs (AMD EPYC).", "r²SCAN+rVV10 search for the stack's spacing in VASP, on 3×3 k-points (21 atoms): 508 s on 16 vCPUs (AMD EPYC).", "r²SCAN+rVV10 relaxation of the stack in VASP, on 3×3 k-points (21 atoms): 508 s on 16 vCPUs (AMD EPYC).", "r²SCAN+rVV10 energy and dipole of the stack in VASP, on 3×3 k-points (21 atoms): 196 s on 16 vCPUs (Intel Xeon).", "r²SCAN+rVV10 energy and dipole of the stack's lower sheet in VASP, on 3×3 k-points (12 atoms): 172 s on 16 vCPUs (AMD EPYC).", "r²SCAN+rVV10 energy and dipole of the stack's upper sheet in VASP, on 3×3 k-points (9 atoms): 128 s on 16 vCPUs (AMD EPYC)."]}